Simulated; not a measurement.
{"formula": "PaMnH5", "space_group": "Immm", "property": "magnetic ground state among collinear orders", "method": {"name": "r²SCAN", "program": "dft", "known_error": "On compounds of Ce, Yb and the actinides in our tests, it told rightly whether a magnet has a net moment or is an antiferromagnet in 29 of 41, and gave moments to 30 of 43 that have no magnetic order. Its competing phases and elements may have used any of our builds. Put on one zero, their energies agreed within 0.13 meV per atom in nine of ten, but about one magnetic run in fifty ended in another state."}, "notes": ["The moments are spins alone, and a site's is that within a sphere whose radius is about 0.4 of its atom's shortest bond.", "The values with spin–orbit coupling rest on a further run, with no atom moved and the spins started along c. All the others leave it out.", "The polarisation is averaged over about 0.1 eV.", "Moments that are too large can reverse the polarisation's sign, as they do in iron.", "Few compounds of Pa have been made, so a missing competing phase is likelier than usual.", "A partly filled 5f shell has several states in r²SCAN, and a calculation can end in one that is up to 0.1 eV per atom above the lowest, with another gap and another ranking of the magnetic orders. In our tests, r²SCAN's volumes for metals with moments on uranium, plutonium or americium ran from 6% too small to 15% too large.", "In our tests r²SCAN made most magnetic metals' net moments too large, a few by over half. A weak moment can be several times too large, and even a large one may not be real.", "DFT can miss strong correlation in the 5f bands of protactinium, so the real states at the Fermi level may be quite different."], "caution": "Some of these results are doubtful; see the notes after them.", "values": {"magnetic_order": "ferrimagnetic", "kind_of_order_is_decided_in_this_method": true, "net_moment_μB_per_formula_unit": 0.09, "magnetisation_T": 0.019, "site_moments_μB": {"Pa": 0.46, "Mn": -0.5}, "spin_polarisation_at_fermi_level_percent": 58, "with_spin_orbit": {"sizes_of_spin_moments_μB": {"Pa": 0.4, "Mn": 0.39}, "net_spin_moment_μB_per_formula_unit": 0.15}, "without_it_on_the_same_k_points": {"sizes_of_spin_moments_μB": {"Pa": 0.5, "Mn": 0.43}, "net_spin_moment_μB_per_formula_unit": 0.25}}, "structure": {"cell": {"a": 3.731, "b": 4.48, "c": 6.44}, "sites": [["Pa", "2a", 0, 0, 0], ["Mn", "2c", 0.5, 0.5, 0], ["H", "2d", 0.5, 0, 0.5], ["H", "8l", 0, 0.2641, 0.3294]], "relaxed_in": "r²SCAN", "starting_structure": "a calculated one from the Alexandria database"}, "ground_state": {"method": "r²SCAN", "program": "dft", "energy_above_hull_meV_per_atom": 23}, "notes_on_the_results": {"notes": ["The moments on protactinium are the spins alone, without the orbital moment, which opposes the spin and is usually as large or larger. The real moments on protactinium, and their order, may be quite different, and in many such metals they vanish.", "Spins are opposed in all of the Mn–Pa pairs at 2.92 Å and in all at 3.22 Å.", "This is the lowest state found from six collinear starts. With the two compared states relaxed and with the full k-points, this state lies 8.8 meV per Pa or Mn atom below the state without moments.", "Its states at the Fermi level have no value with spin–orbit coupling, since the ground state and the further runs with it and without it don't all have the same net moment, which may or may not be the coupling's doing."]}}